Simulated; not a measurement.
{"formula": "Tl3VO4", "space_group": "Imm2", "property": "lattice thermal conductivity", "of": {"temperature_K": 600}, "method": {"name": "the phonons' Boltzmann equation with three-phonon, four-phonon and isotope scattering, and wave-like tunnelling between branches, on forces from r²SCAN", "program": "The DFT code, phono3py 4.13 and FourPhonon 1.3, with our own scripts for the force constants", "known_error": "In our tests near 300 K, some in PBEsol, crystals that were too anharmonic for this method or had imaginary modes came out at 0.3 to 4 times the measured value."}, "notes": ["The crystal is taken as perfectly ordered, and any mixing of its elements on one kind of site, as in a solid solution, would usually lower the conductivity, and greatly if their masses differ widely.", "An element's sites are numbered in the order in which the structure lists them.", "Wavevectors q are in the reciprocal axes of the conventional cell.", "The vibrations are calculated without spin–orbit coupling, which can shift them with such heavy atoms.", "The remaining notes are on the crystal's structure and ground state.", "A real form can lie above another if it is made at high pressure or temperature. DFT can also misrank two forms, as r²SCAN puts rutile above anatase, and hcp Co above bcc.", "In our tests on thirteen oxides of pentavalent V, the gap in r²SCAN was from 13% narrower than the measured one to 30% wider, and more often wider.", "With spin–orbit coupling a gap in r²SCAN is usually too narrow, so it needn't be nearer the real one than the gap without."], "caution": "Some of these results are doubtful; see the notes after them.", "structure": {"cell": {"a": 5.881, "b": 8.235, "c": 6.497}, "sites": [["Tl", "2a", 0, 0, 0], ["Tl", "4d", 0, 0.2351, 0.4724], ["V", "2b", 0, 0.5, 0.9577], ["O", "4c", 0.2545, 0, 0.311], ["O", "4d", 0, 0.3289, 0.1058]], "relaxed_in": "r²SCAN", "starting_structure": "a calculated one from the Materials Project"}, "values": {"conductivity_W_per_m_K": null}, "ground_state": {"method": "r²SCAN", "program": "dft", "energy_above_hull_meV_per_atom": 7, "magnetic_order": "none"}, "notes_on_the_results": {"notes": ["The conductivity isn't settled, since at 600 K the calculated widths of its phonons are on average 46.0% of their frequencies, counting none as over 100%, and we trust this perturbation theory only up to 8%. Without four-phonon scattering, whose calculated rates are unsure once they are so high, the mean width would be 18.4%. The fitted force constants give no imaginary phonon.", "The solution itself came to 0.51 W/(m K), as a mean over directions. That and the figures below may be far off, and count as no values. In our tests, crystals that were too anharmonic mostly came out at 0.4 to 0.9 times their measured conductivities, but CuI at 4 times. The force constants were fitted to the forces in 178 randomly displaced supercells, with Born charges found by perturbation theory with r²SCAN.", "By direction, the solution came to 0.50 W/(m K) along a, 0.56 along b and 0.48 along c.", "The heat capacity is 1.99 MJ/(m³ K). In displacements as large as classical thermal motion's, the cubic forces are 24% of the harmonic ones. The strongest bonds set that figure, which says little of a loosely held atom. Over all the modes, most of which carry little heat, the phonons' widths are on average 46.0% of their frequencies, and would be 18.4% without four-phonon scattering. Four-phonon collisions make 55% of the scattering of those that carry the heat.", "Half of the heat is carried by phonons below 55 cm⁻¹, and nine tenths below 355, in a spectrum that reaches 841 and whose widest gap runs from 367 to 720. Half is carried by free paths of over 0.31 nm, in modes that hold 5.9% of the heat capacity. Half is carried by phonons that are faster than 1.2 km/s, and half by those that live longer than 0.32 ps. These medians follow whichever modes still carry the heat, so more scattering can raise them.", "By frequency, in steps of 100 cm⁻¹ from zero, the shares of the heat are 56, 11, 3, 23, 0, 0, 0 and 5%, with 2% above 800. By branch, counted from the lowest at each wavevector, the first 6 carry 6, 19, 17, 3, 4 and 3%, and the other 18 together 50%.", "These are the 8 modes with the largest shares of the heat on this mesh of 1,386 wavevectors, each with its number of equivalent wavevectors, its frequency, speed and lifetime, and their joint share: branch 3 at q = (1/11, 0, 1/9), ×4, 18 cm⁻¹, 2.5 km/s, 4.5 ps, 4.0%; branch 3 at q = (1/11, 0, 0), ×2, 15 cm⁻¹, 2.8 km/s, 5.3 ps, 3.2%; branch 2 at q = (1/11, 0, 0), ×2, 7 cm⁻¹, 1.3 km/s, 24 ps, 3.1%; branch 2 at q = (0, 0, 1/9), ×2, 7 cm⁻¹, 1.1 km/s, 17 ps, 1.9%; branch 3 at q = (0, 0, 1/9), ×2, 11 cm⁻¹, 1.8 km/s, 5.7 ps, 1.6%; branch 2 at q = (1/11, 0, 1/9), ×4, 10 cm⁻¹, 1.3 km/s, 6.7 ps, 1.5%; branch 3 at q = (0, 1/7, 1/9), ×4, 18 cm⁻¹, 2.2 km/s, 1.4 ps, 1.0%; branch 3 at q = (1/11, 1/7, 1/9), ×8, 22 cm⁻¹, 2.3 km/s, 0.66 ps, 0.9%. The modes nearest Γ also stand for the longer waves that the mesh misses, so their shares, and those of the lowest frequencies, depend on the mesh. The four-phonon rates are sampled at random, so the lifetime and share of a mode that is scattered mostly that way can be far off.", "It would be 28% higher without four-phonon scattering, the same with one isotope of each element, and the same by relaxation times, which treat every collision as resisting the flow. Tunnelling between modes gives 83% of it, or 0.43 W/(m K), which is left out of the shares of the heat above. In grains of 100 nm, whose walls scatter every phonon, it is 0.51 W/(m K), or 100% as much. That includes 0.43 W/(m K) of tunnelling, which was calculated again with the walls' scattering added to the modes' widths. Of the heat in those grains, tunnelling aside, half is carried below 66 cm⁻¹ and nine tenths below 356, and the lowest three branches carry 39%. With tunnelling, the conductivity within such a grain is 0.49 W/(m K) along a, 0.56 along b and 0.47 along c. Tunnelling isn't calculated again for the mean values without four-phonon scattering and with one isotope of each element, but is held at 0.43 W/(m K).", "By the fitted force constants, the lowest optical mode at Γ is 29 cm⁻¹, with 84% of its kinetic energy on Tl (65% on Tl2 and 19% on Tl1) and 16% on O (11% on O2); and the lowest mode of the waves that double the cell, at q = (1/2, 0, 1/2), is 12 cm⁻¹, with 93% of its kinetic energy on Tl (48% on Tl2 and 45% on Tl1). Under 40 cm⁻¹ the fit can be off by tens of cm⁻¹, and can hide a weak instability. A mode can be low because its atoms are heavy, so these shares needn't show which atom is held most loosely.", "At 600 K its phonons are strongly damped. Heat then also shifts their frequencies, which is left out, and can change the value by a third or more.", "A separate calculation of its harmonic spectrum, by frozen waves, found no imaginary mode at its own wavevectors.", "The remaining notes are on the crystal's structure and ground state.", "The crystal lies 7 meV per atom above another structure of this formula, one from our own calculations in space group P6_3."]}, "run_times": {"this_property": ["Drawing of randomly displaced supercells: 1 s on 4 vCPUs (AMD EPYC).", "r²SCAN single point, 180 runs: from 8 s (24 atoms, 4 k-points) to 35 s (40 atoms, 2×2×2 k-mesh) on 4 vCPUs (AMD EPYC), summing to 61 min.", "r²SCAN single point, 2 runs (40 atoms, 12 k-points): 15 s each on 16 vCPUs (AMD EPYC).", "r²SCAN DFPT permittivity and Born charges with their ground state (8 atoms, 108 k-points, further k-points of its own for the field's response): 11 s on 16 vCPUs (AMD EPYC).", "phono3py and FourPhonon, phonon Boltzmann transport with three-phonon scattering and randomly sampled four-phonon processes, after a fit of force constants to given forces (8 atoms, 1,386 three-phonon q-points): 5.1 min on 16 vCPUs (AMD EPYC).", "Together these used 5.6 vCPU-hours."]}}